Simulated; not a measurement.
{"formula": "Ni3Sb2Se2", "space_group": "C2/m", "property": "relaxed structure and formation energy", "method": {"name": "r²SCAN", "program": "dft", "known_error": "On compounds other than oxides and halides in our tests, it missed measured formation enthalpies by 0.06 eV per atom and volumes by 1.6% on average. Its competing phases and elements may have used any of our builds. Put on one zero, their energies agreed within 0.13 meV per atom in nine of ten, but about one magnetic run in fifty ended in another state."}, "notes": ["A learned potential took the relaxation's first steps, and DFT finished it. No distortion of lower symmetry was looked for, except any that an order of spins or orbitals brings, so the crystal may be unstable against one.", "The values with spin–orbit coupling rest on a further run, with no atom moved. All the others leave it out.", "The hull is built from a list of measured and predicted phases of these elements, in the same method. Most of those were relaxed by a learned potential and then loosely by DFT, which in a few left the potential's cell as it was.", "In our tests the cohesive energies of 22 transition metals missed by 0.4 eV per atom on average, and a compound carries its elements' errors in proportion.", "The states at the Fermi level are averaged over about 0.1 eV.", "A label such as Ni1 counts that element's sites, in the structure's order.", "The formation energy is relative to ferromagnetic fcc Ni, rhombohedral Sb and trigonal Se."], "caution": "Some of these results are doubtful; see the notes after them.", "structure": {"cell": {"a": 11.918, "b": 3.844, "c": 6.373, "beta": 120.89}, "sites": [["Ni", "2a", 0, 0, 0], ["Ni", "4i", 0.261, 0, 0.2288], ["Sb", "4i", 0.3647, 0, 0.6975], ["Se", "4i", 0.1219, 0, 0.7896]], "relaxed_in": "r²SCAN", "before_relaxation": {"source": "a calculated one from the Alexandria database", "space_group": "C2/m", "cell": {"a": 11.928, "b": 3.894, "c": 6.405, "beta": 121.1}, "sites": [["Ni", "2a", 0, 0, 0], ["Ni", "4i", 0.2605, 0, 0.2272], ["Sb", "4i", 0.366, 0, 0.698], ["Se", "4i", 0.1204, 0, 0.7846]]}}, "values": {"formation_energy_eV_per_atom": -0.262, "energy_above_hull_meV_per_atom": 46, "cohesive_energy_eV_per_atom": 3.71, "band_gap_eV": 0.0, "states_at_fermi_level_per_eV_per_atom": 0.6, "unenhanced_sommerfeld_coefficient_mJ_per_K2_per_mol_of_atoms": 1.41, "density_g_per_cm3": 7.66, "volume_Å3_per_atom": 17.89, "magnetic_order": "none", "formation_energy_with_spin_orbit_eV_per_atom": -0.26, "band_gap_with_spin_orbit_eV": 0.0, "states_at_fermi_level_with_spin_orbit_per_eV_per_atom": 0.6, "dimensions_of_bonding": 3, "is_polar": false, "nearest_neighbours_Å": {"Ni–Se": 2.41, "Ni–Sb": 2.58}, "neighbours": {"Ni1": "2 Se at 2.43 Å, 4 Sb at 2.61 Å and 2 Ni at 2.67 Å", "Ni2": "3 Se at 2.41 Å, 3 Sb (1 at 2.58 and 2 at 2.62 Å) and 1 Ni at 2.67 Å", "Sb": "5 Ni (1 at 2.58, 2 at 2.61 and 2 at 2.62 Å), 2 Sb at 3.23 Å and 3 Se (1 at 3.23 and 2 at 3.40 Å) [4 more Se at 3.72 Å]", "Se": "4 Ni (3 at 2.41 and 1 at 2.43 Å) and 3 Sb (1 at 3.23 and 2 at 3.40 Å)"}, "lowest_mixture_of_other_formulas": [{"formula": "NiSb", "space_group": "P6_3/mmc", "share_of_atoms": 0.381, "formation_energy_eV_per_atom": -0.255, "structure_is_from": "the Materials Project"}, {"formula": "Ni3Se4", "space_group": "Fd-3m", "share_of_atoms": 0.333, "formation_energy_eV_per_atom": -0.368, "structure_is_from": "the Materials Project"}, {"formula": "NiSbSe", "space_group": "P2_13", "share_of_atoms": 0.286, "formation_energy_eV_per_atom": -0.31, "structure_is_from": "the Materials Project"}], "energy_above_that_mixture_meV_per_atom": 46}, "notes_on_the_results": {"notes": ["Through its 2 Se, Ni1 shares corners with 6 Ni (Ni–Se–Ni 67 to 123°) and 6 Sb. Through its 3 Se, Ni2 shares edges with 2 Ni and 1 Sb, and corners with 5 Ni (Ni–Se–Ni 67 to 123°) and 7 Sb. Through its 3 Se, Sb shares an edge with 1 Ni, and corners with 10 Ni and 6 Sb (Sb–Se–Sb 69 to 141°).", "Learned potentials relaxed some other structures of this formula and put them higher, and DFT didn't calculate them, so one may still be lower.", "The relaxed crystal is itself among the listed phases, one from Alexandria.", "No lower state came from starting with parallel or opposed spins."]}, "run_times": {"relaxation_and_ground_state": ["The learned potential PET-OMat, first guess at the structure, which DFT may not use (7 atoms): 11 s on 4 vCPUs (AMD EPYC).", "r²SCAN single point, 9 runs (7 atoms): from 10 s (270 k-points, light settings) to 30 s (270 k-points, spin-polarised, light settings) on 4 vCPUs (AMD EPYC), summing to 2.8 min.", "r²SCAN single point, 4 runs: from 11 s (7 atoms, 784 k-points) to 12 s (14 atoms, 135 k-points, spin-polarised, light settings) on 16 vCPUs (AMD EPYC), summing to 46 s.", "r²SCAN relaxation, 2 runs (7 atoms): 11 s (300 k-points, 6 steps) and 18 s (784 k-points, 4 steps) on 16 vCPUs (AMD EPYC).", "r²SCAN single point with band energies (7 atoms, 360 k-points, bands at 543 k-points): 14 s on 16 vCPUs (AMD EPYC).", "r²SCAN single point with density of states (7 atoms, 240 k-points, 1,920-point k-mesh for the density of states): 12 s on 16 vCPUs (AMD EPYC).", "r²SCAN+SOC single point with density of states (7 atoms, 240 k-points, 1,920-point k-mesh for the density of states): 48 s on 16 vCPUs (AMD EPYC).", "Together these used 51 vCPU-minutes."]}}